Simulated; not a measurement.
{"formula": "Ca3Ir4In7", "space_group": "C2/m", "property": "relaxed structure and formation energy", "method": {"name": "r²SCAN", "program": "our DFT code", "known_error": "On alloys and other crystals with few anions or none in our tests, it missed measured formation enthalpies by 0.05 eV per atom and volumes by 1.5% on average. Its competing phases and elements may have used any of our builds. Put on one zero, their energies agreed within 0.13 meV per atom in nine of ten, but about one magnetic run in fifty ended in another state."}, "notes": ["A learned potential took the relaxation's first steps, and DFT finished it. No distortion of lower symmetry was looked for, except any that an order of spins or orbitals brings, so the crystal may be unstable against one.", "The values with spin–orbit coupling rest on a further run, with no atom moved. All the others leave it out. In our tests on six compounds, our DFT code and VASP differed by 0.01 eV per atom on average in the coupling's effect on the formation energy.", "The hull is built from a list of measured and predicted phases of these elements, in the same method. Most of those were relaxed by a learned potential and then loosely by DFT, which in a few left the potential's cell as it was.", "In our tests the cohesive energies of 22 transition metals missed by 0.4 eV per atom on average, and a compound carries its elements' errors in proportion.", "The states at the Fermi level are averaged over about 0.1 eV.", "A label such as Ca1 counts that element's sites, in the structure's order.", "The formation energy is relative to fcc Ca, fcc Ir and tetragonal In.", "Our list of phases has no other structure of this formula, so none was compared."], "values": {"formation_energy_eV_per_atom": -0.438, "energy_above_hull_meV_per_atom": 77, "cohesive_energy_eV_per_atom": 4.12, "band_gap_eV": 0.0, "states_at_fermi_level_per_eV_per_atom": 0.45, "unenhanced_sommerfeld_coefficient_mJ_per_K2_per_mol_of_atoms": 1.05, "density_g_per_cm3": 9.1, "volume_Å3_per_atom": 22.07, "magnetic_order": "none", "formation_energy_with_spin_orbit_eV_per_atom": -0.426, "band_gap_with_spin_orbit_eV": 0.0, "states_at_fermi_level_with_spin_orbit_per_eV_per_atom": 0.46, "dimensions_of_bonding": 3, "is_polar": false, "nearest_neighbours_Å": {"Ir–In": 2.66, "Ca–Ir": 3.13}, "neighbours": {"Ca1": "6 Ir (2 at 3.20 and 4 at 3.46 Å) and 10 In (4 at 3.51, 2 at 3.63 and 4 at 3.68 Å)", "Ca2": "4 Ir (2 at 3.13 and 2 at 3.16 Å) and 10 In at 3.18 to 3.72 Å", "Ir1": "6 In at 2.72 to 2.83 Å and 3 Ca (2 at 3.13 and 1 at 3.20 Å)", "Ir2": "5 In at 2.66 to 2.74 Å and 4 Ca (2 at 3.16 and 2 at 3.46 Å)", "In1": "2 Ir at 2.72 Å (180° apart), 6 In at 3.18 Å and 4 Ca at 3.52 Å [cuboctahedron]", "In2": "3 Ir (2 at 2.68 and 1 at 2.74 Å), 5 In (2 at 3.17, 1 at 3.18 and 2 at 3.24 Å) and 4 Ca (1 at 3.26, 2 at 3.39 and 1 at 3.63 Å)", "In3": "4 Ir (1 at 2.69, 1 at 2.80 and 2 at 2.83 Å), 3 In (1 at 2.97 and 2 at 3.33 Å) and 5 Ca (2 at 3.18, 1 at 3.30 and 2 at 3.68 Å)", "In4": "3 Ir (1 at 2.66 and 2 at 2.75 Å), 5 In (1 at 2.97, 2 at 3.17 and 2 at 3.18 Å) and 4 Ca (1 at 3.36, 2 at 3.51 and 1 at 3.72 Å)"}, "lowest_mixture_of_other_formulas": [{"formula": "CaIrIn2", "space_group": "Pnma", "share_of_atoms": 0.786, "formation_energy_eV_per_atom": -0.56, "structure_is_from": "the Materials Project"}, {"formula": "IrIn2", "space_group": "Fm-3m", "share_of_atoms": 0.161, "formation_energy_eV_per_atom": -0.282, "structure_is_from": "Alexandria"}, {"formula": "CaIr2", "space_group": "P6_3/mmc", "share_of_atoms": 0.054, "formation_energy_eV_per_atom": -0.545, "structure_is_by_analogy": true}], "energy_above_that_mixture_meV_per_atom": 77}, "structure": {"cell": {"a": 16.545, "b": 4.446, "c": 9.987, "beta": 122.75}, "sites": [["Ca", "2a", 0, 0, 0], ["Ca", "4i", 0.3056, 0, 0.2928], ["Ir", "4i", 0.1133, 0, 0.8233], ["Ir", "4i", 0.3345, 0, 0.7206], ["In", "2c", 0, 0, 0.5], ["In", "4i", 0.1656, 0, 0.4287], ["In", "4i", 0.3131, 0, 0.9691], ["In", "4i", 0.497, 0, 0.7249]], "relaxed_in": "r²SCAN", "before_relaxation": {"source": "a calculated one from the Alexandria database", "space_group": "C2/m", "cell": {"a": 16.7, "b": 4.474, "c": 10.067, "beta": 122.74}, "sites": [["Ca", "2a", 0, 0, 0], ["Ca", "4i", 0.3063, 0, 0.2935], ["Ir", "4i", 0.1138, 0, 0.8235], ["Ir", "4i", 0.3348, 0, 0.7223], ["In", "2c", 0, 0, 0.5], ["In", "4i", 0.1659, 0, 0.4297], ["In", "4i", 0.3131, 0, 0.9693], ["In", "4i", 0.4965, 0, 0.7245]]}}, "notes_on_the_results": {"notes": ["No lower state came from starting with parallel or opposed spins."]}, "run_times": {"relaxation_and_ground_state": ["The learned potential PET-MAD, first guess at the structure, which DFT may not use (14 atoms): 14 s on 4 vCPUs (AMD EPYC).", "Our DFT code, r²SCAN single point, 2 runs (14 atoms): 32 s (36 k-points, spin-polarised) and 42 s (120 k-points, light settings) on 4 vCPUs (Intel Xeon).", "Our DFT code, r²SCAN single point, 8 runs: from 11 s (14 atoms, 120 k-points, spin-polarised, light settings) to 64 s (28 atoms, 60 k-points, spin-polarised, light settings) on 16 vCPUs, summing to 3.7 min.", "Our DFT code, r²SCAN relaxation (14 atoms, 135 k-points, 5 steps): 21 s on 16 vCPUs (Intel Xeon).", "Our DFT code, r²SCAN single point with band energies (14 atoms, 144 k-points, bands at 218 k-points): 30 s on 16 vCPUs (Intel Xeon).", "Our DFT code, r²SCAN single point with density of states (14 atoms, 81 k-points, 648-point k-mesh for the density of states): 23 s on 16 vCPUs (Intel Xeon).", "Our DFT code, r²SCAN+SOC single point with density of states (14 atoms, 81 k-points, 648-point k-mesh for the density of states): 2.6 min on 16 vCPUs (Intel Xeon).", "Together these used 2.1 vCPU-hours."]}}